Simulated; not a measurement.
{"formula": "Ti2CoNi", "space_group": "P4/mmm", "property": "optical response and colour of a metal", "method": {"name": "r²SCAN", "program": "dft", "known_error": "In our tests on 21 metals, its reflectance near 633 nm missed the measured one by 4 percentage points in the median, but by 19 to 28 in copper, TiN and AuAl₂, and in an earlier test by 38 in VN."}, "notes": ["The spectrum is that of independent particles, without local fields or spin–orbit coupling. The free electrons' damping isn't calculated, but taken as 0.1 eV. The transitions between bands are smeared by 0.1 eV, and their lifetimes, which would smooth peaks and dips, are left out.", "A reflectance is a flat surface's at normal incidence, and the colour is that of its mirror reflection in daylight. They and ε are means over polarisations. The film is free-standing and has that mean ε, and the sunlight is AM1.5G. The sphere is far smaller than the wavelength, and a value for a range is a mean over photon energy. The dip is the lowest clear local minimum from 390 to 750 nm, and its place is only rough.", "These are the figures of the magnetic order that is given, and can change much with that order. The plasma energy and colour can be far off if the moments are false.", "The lowest plasmon is taken as the first energy at which ε₁ rises through zero with an ε₂ under 2, or under 5 if that zero is sharp. The strongest peak of energy loss can lie far higher. Over 8 eV ε₁ often grazes zero, so the plasmon can be many eV wide, and another zero could have counted. Its energy hasn't been tested against measurement.", "The remaining notes are on the crystal's structure and ground state.", "r²SCAN puts the magnetic metals Cr, Fe and Co too low in energy beside many of their compounds, so one that has been made can seem unstable, most of all where that element is among its competing phases.", "r²SCAN can give a metal moments that are too large, or that the real one lacks, and can choose the wrong order."], "caution": "The crystal's structure or ground state is in some doubt; see the notes after the results.", "values": {"unscreened_plasma_energy_of_free_electrons_eV": 4.24, "least_unscreened_plasma_energy_over_polarisations_eV": 2.46, "polarisation_of_plasmon_and_onset": "across c", "lowest_plasmon_eV": 8.29, "interband_onset_eV": null, "reflectance_percent": {"450 nm": 52, "550 nm": 44, "633 nm": 39, "650 nm": 39}, "permittivity_at_633_nm": {"ε1": 7.2, "ε2": 12}, "dip_in_reflectance": {"wavelength_nm": 630, "reflectance_percent": 39}, "interband_ε2": {"0.5 eV": 89, "0.75 eV": 41, "1 eV": 20, "1.25 eV": 15, "1.5 eV": 14, "2 eV": 12, "3 eV": 26, "5 eV": 12}, "colour_CIELAB": {"L*": 72, "a*": -1, "b*": -9, "C*": 9}, "sunlight_absorbed_by_an_opaque_piece_percent": 45, "daylight_through_a_10_nm_film_percent": 28, "width_of_hyperbolic_range_eV": 0.0, "absorption_of_a_small_sphere_in_water_um2_per_um3": {"400 to 700 nm": 9.4, "700 to 1350 nm": 7.9}, "mean_interband_ε2_from_800_to_2500_nm": 31}, "structure": {"cell": {"a": 2.985, "c": 5.997}, "sites": [["Ti", "2g", 0, 0, 0.2487], ["Co", "1c", 0.5, 0.5, 0], ["Ni", "1d", 0.5, 0.5, 0.5]], "relaxed_in": "r²SCAN", "starting_structure": "a calculated one from the Materials Project"}, "ground_state": {"method": "r²SCAN", "program": "dft", "energy_above_hull_meV_per_atom": 39, "magnetic_order": "antiferromagnetic"}, "notes_on_the_results": {"notes": ["The free electrons' plasma energy is 4.24 eV (4.9 across c and 2.5 along c). The plasmon is given for light polarised across c, where the crystal conducts best. That polarisation's ε₁ first rises through zero at 1.37 eV, but with an ε₂ of 16 that is too damped to count as a plasmon. The lowest zero that is sharp, or has little loss, is the plasmon at 8.29 eV.", "Up to 8 eV, the mean ε₂ of the transitions between bands has local peaks of 26 at 3.0 eV and 5.0 at 7.0 eV. For light polarised across c, the ε₂ of the transitions between bands is already over 1 at 0.3 eV, the lowest energy that is looked at, so no onset is given. A clear window, in which it stays under 1 just above the plasmon, is looked for only where the plasmon lies under 5 eV.", "Between 0.5 and 5 eV, a small sphere of it in water absorbs with its most prominent peak at 1.80 eV, where its cross-section for each volume is 12 μm² per μm³ and ε is 2.9 + 13i for the polarisation that absorbs most. By 5 eV that cross-section has risen further, to 39. The sphere's plasmon needs ε₁ near −3.5 and a small ε₂.", "From 0.3 eV, the lowest energy that is looked at, to 0.51 eV, ε₁ is negative for one polarisation and positive for another, and that is the widest of several such stretches. But to count as hyperbolic it has to be larger in size than ε₂ in both, and no such range is 0.05 eV wide. Within that stretch it comes nearest at 0.30 eV, where ε is −218 + 177i across c and 49 + 183i along c.", "The remaining notes are on the crystal's structure and ground state.", "Against the structure on which the magnetic orders were first compared, the lowest one's relaxation strains the crystal by up to 1.8%."]}, "run_times": {"this_property": ["r²SCAN single point with independent-particle optics (8 atoms, 864 k-points, 432-point k-mesh for the optics, 136 bands, k·p interpolation between the k-points, spin-polarised): 2.8 min on 4 vCPUs (AMD EPYC)."]}}